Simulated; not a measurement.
{"step": "CHC(O)O* + O* → CC(O)O* + OH*", "face": "Ir(211)", "about": "Part of a network of reactions for the thermal atomic layer deposition of Ir on itself. The slab was cut from the crystal at rev-vdW-DF2's lattice (a = 3.859 Å), and is 8.5 Å thick, with its lowest 50% of atoms held. It has (111) terraces three atoms wide, between (100) steps. In rev-vdW-DF2's tests of this slab with Cl, CO and an adatom, a finer k-mesh than the energies' moved an energy of adsorption by up to 0.008 eV (0.4%), a wider cell (where the site was the same) by 0.009 eV (0.5%), and more held layers by 0.02 eV (1.2%), where the percentages are of those energies' mean size.", "method": "Plane-wave PAW DFT in our DFT code. rev-vdW-DF2 made the structures and vibrations, from starts that learned potentials proposed, and r²SCAN+rVV10, optB88-vdW and RPBE are single points on those structures. optB88-vdW is close kin to rev-vdW-DF2, so their agreement shows little, and RPBE has no dispersion, so it binds large fragments too weakly. A star marks what is adsorbed. Each fragment is alone in its cell on a clean face, where a film that grows is crowded and rough. Energies are electronic, with no zero-point energy unless they say so. The slab is Ir72, with its lowest 36 atoms held, in a cell of 1.09 nm² by 25 Å, with a dipole correction. Its k-mesh is 2×2 shifted for structures and 3×3 shifted for energies, which are extrapolated from a Gaussian smearing of 0.2 eV. Each energy had a search for lower electronic states. rev-vdW-DF2's also tested for a magnet, and the other methods have spin only where it found one. Wavenumbers are with the slab held still, so by the reduced mass the stretch of a bond to one of its atoms is too low, by up to about half where that atom is much the lighter. Reactants and products are each at their lowest found, and apart, from runs that aren't among those timed here. Atoms count as bonded within 1.22 times the sum of their covalent radii plus 0.1 Å, and hollows of different stacking aren't told apart.", "search": "The learned potential PET-MAD began 18 scans and 40 guesses with the bonds half made, and refined the lowest, which it also tried at 24 other places. Another learned potential climbed from 32 copies of the lowest tops. DFT tried 2 of the lowest paths, and a lower one may exist. Moves between sites and conformers are taken to be faster than the step. One calculator jumped between all these structures, which is the likely cause of any warning on its trajectory's energy.", "known_errors": ["Against 15 barriers of small molecules on Ru, Rh, Ir and NiAl, derived from measurements (three are those of functionals that match molecular beams, one of them RPBE), the mean absolute error was 0.41 eV (46% of the mean size) in rev-vdW-DF2, 0.50 (55%) in r²SCAN+rVV10, 0.35 (39%) in optB88-vdW and 0.16 (18%) in RPBE. On average rev-vdW-DF2 put the 7 from the gas 0.56 eV (77%) too low, the 5 splittings on the surface 0.29 eV (31%) too low and the 3 recombinations 0.28 eV (22%) too high. In rev-vdW-DF2, 29 differences between them of over 0.2 eV (0.87 on average) were 58% off, and 86% had the right sign. So rev-vdW-DF2 missed our pass mark (0.2 eV and 25%, with differences under 50% off and 85% right in sign). RPBE met it. Trends between faces are barely tested. No measured case had a halogen, a precursor or a large ligand, or was on Mo or a silicide.", "A random 162 steps were searched again on PET-MAD alone, about three times as hard and from another seed. In rev-vdW-DF2 its top was over 0.1 eV lower (about 14% of a typical barrier) in 24, and that much higher in 11. Only 10 of the lower ones were converged saddles that lead to the products, and those were at most 0.5 eV lower.", "As a test of the program alone, VASP made r²SCAN+rVV10 single points on the same structures for 1099 steps of smaller fragments without spin. Its barriers differed from our DFT code's by a mean 0.004 eV (0.6% of their mean size), and by at most 0.03."], "outcome": "The top is a saddle that was converged on DFT's forces, with a negative curvature along its mode. DFT relaxations from its two sides gave the structures before and after it. Those could stop at 0.05 eV/Å, so either may be a shelf and no true minimum.", "top_above_the_reactants_eV": {"rev-vdW-DF2": 1.69, "r²SCAN+rVV10": 1.73, "optB88-vdW": 1.77, "RPBE": 1.89, "range": "0.20 eV, 11% of their mean size (0.08 eV without RPBE)"}, "reaction_energy_eV": {"rev-vdW-DF2": -0.19, "r²SCAN+rVV10": -0.22, "optB88-vdW": -0.14, "RPBE": -0.34, "range": "0.20 eV, 90% of their mean size (0.08 eV without RPBE)", "signs": "agree"}, "rates": {"about": "By transition-state theory, at kT/h over the highest in free energy of the top and the two sides, with no tunnelling, diffusion or count of equivalent paths. Where two fragments meet, a constant is per site, and is to be multiplied by both coverages. The adsorbate's atoms vibrate harmonically on a rigid slab, with imaginary modes and those under 50 cm⁻¹ raised to that, which understates the entropy of what is loosely bound.", "°C": [200, 300, 400], "forward": {"rev-vdW-DF2_zero_point_change_to_the_top_eV": -0.14, "rev-vdW-DF2_prefactor_over_the_top_at_300_°C_per_s": "5.0e+12", "log10_rate_constant_per_s": {"rev-vdW-DF2": [-3.8, -0.9, 1.1], "r²SCAN+rVV10": [-4.3, -1.3, 0.8], "optB88-vdW": [-4.7, -1.6, 0.5], "RPBE": [-6.0, -2.7, -0.4], "range": [2.2, 1.8, 1.5], "range_without_RPBE": [0.9, 0.7, 0.6]}}, "backward": {"rev-vdW-DF2_zero_point_change_to_the_top_eV": -0.14, "rev-vdW-DF2_prefactor_over_the_top_at_300_°C_per_s": "1.2e+12", "log10_rate_constant_per_s": {"rev-vdW-DF2": [-6.5, -3.2, -1.0], "r²SCAN+rVV10": [-7.2, -3.8, -1.4], "optB88-vdW": [-6.7, -3.4, -1.1], "RPBE": [-10.2, -6.3, -3.6], "range": [3.7, 3.1, 2.6], "range_without_RPBE": [0.7, 0.6, 0.4]}}}, "in_rev-vdW-DF2": {"apart": {"CHC(O)O*": "C to 2 Ir; O to 1 Ir (×2)", "O*": "O to 2 Ir", "CC(O)O*": "C to 3 Ir; O to 2 Ir", "OH*": "O to 2 Ir"}, "along_the_path": {"before": {"eV_against_the_top_on_the_structures_mesh": -0.78, "parting_C1–H2_Å": 1.1, "forming_H2–O6_Å": 2.28, "bonded": "C to 2 Ir; O to 1 Ir (×2); O to 2 Ir"}, "top": {"eV_against_the_top_on_the_structures_mesh": 0.0, "parting_C1–H2_Å": 1.41, "forming_H2–O6_Å": 1.22, "bonded": "C to 2 Ir; O to 1 Ir (×2); O to 2 Ir"}, "after": {"eV_against_the_top_on_the_structures_mesh": -0.76, "parting_C1–H2_Å": 3.24, "forming_H2–O6_Å": 0.98, "bonded": "C to 4 Ir; O to 1 Ir (×2); O to 2 Ir"}}, "at_the_top": {"bonds_to_the_slab_Å": {"C1–Ir(s)": [2.0, 2.05], "O4–Ir(s)": [2.18], "O5–Ir(s)": [2.11], "O6–Ir(s)": [2.01, 2.07]}, "own_bonds_Å": {"C1–C3": 1.47, "C3–O4": 1.28, "C3–O5": 1.3, "H2–O6": 1.22}, "bader_charge_e": -1.44, "bader_charges_e": {"C1": -0.42, "H2": 0.43, "C3": 1.46, "O4": -1.05, "O5": -1.02, "O6": -0.84}, "work_function_eV": {"clean": 5.53, "with_it": 5.76}, "d_band_centre_of_the_bonded_atoms_when_clean_eV": -2.07, "largest_move_of_a_slab_atom_Å": 0.13, "wavenumbers_cm-1": "1465i 135 178 243 287 330 342 376 507 514 634 664 712 973 1145 1184 1293 1299", "structure_Å": "C1 0.00 0.00 0.65; H2 1.16 -0.75 0.94; C3 -0.63 1.19 1.24; O4 0.02 2.29 1.34; O5 -1.89 1.13 1.56; O6 2.00 -1.61 0.72; Ir(s) 0.38 0.38 -1.33; Ir(s) -1.14 -1.49 -0.04; Ir(s) 0.70 2.94 -0.63; Ir(s) -3.16 0.33 0.08; Ir(s) 2.53 -1.33 -1.27; Ir(s) 1.00 -3.20 0.01"}}, "run_times": ["a search for a fragment's poses with the learned potential PET-MAD (77 atoms): 424 s on 16 vCPUs (Intel Xeon).", "a search for a step's saddles with the learned potential PET-MAD (78 atoms): 1,349 s on 16 vCPUs (AMD EPYC).", "rev-vdW-DF2 search for a saddle and its ends in our DFT code, with the learned potential PET-MAD choosing the steps (78 atoms): 801 s on 16 vCPUs (AMD EPYC).", "rev-vdW-DF2 relaxation of a slab in our DFT code (72 atoms): 37 s on 16 vCPUs (AMD EPYC).", "rev-vdW-DF2 single point on a slab in our DFT code, with a search for lower electronic states, 3 runs (72 to 78 atoms): 23 to 346 s each on 16 vCPUs (AMD EPYC).", "r²SCAN+rVV10 single point on a slab in our DFT code, with a search for lower electronic states, 2 runs (72 to 78 atoms): 120 to 218 s each on 16 vCPUs (AMD EPYC).", "optB88-vdW single point on a slab in our DFT code, with a search for lower electronic states, 2 runs (72 to 78 atoms): 48 to 130 s each on 16 vCPUs (AMD EPYC, Intel Xeon).", "RPBE single point on a slab in our DFT code, with a search for lower electronic states, 2 runs (72 to 78 atoms): 37 to 62 s each on 16 vCPUs (AMD EPYC, Intel Xeon).", "searches for saddles and their ends with a learned potential, and not DFT (78 atoms): 8 s on one shared H100.", "rev-vdW-DF2 force constants of an adsorbate by finite differences in our DFT code (78 atoms): 899 s on 16 vCPUs (AMD EPYC)."]}